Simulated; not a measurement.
{"series": "Films of Rh2P (space group Fm-3m) with diffuse faces", "what_changes": "the face and the current's direction", "about": "These values are gathered from the members' own records, and the series may have further members that aren't given here. A pair of members is compared in the methods that have both. The methods disagree on it if two put it in opposite orders, each by more than any stated margin, and it's otherwise too close to tell if one is within that margin. Signs are counted likewise. A percentage is null where the mean size is within the margin. Agreement between methods doesn't show that they're right.", "quantities": [{"quantity": "the resistivity at 10 nm and 295 K, in µΩ cm", "methods_and_checks": ["Plane-wave PAW DFT, on perfect crystals, each at its functional's own 0 K lattice. Each film or square line is a flawless single crystal at 295 K, with the bulk's bands, and with walls that are assumed to scatter every electron diffusely. Grain boundaries, liners, surface states and confinement are left out, so the narrowest widths only show that model's limit. It's solved in the relaxation-time approximation, in which each state takes the transport time of the nearest patch of the Fermi surface in the bulk's full Boltzmann solution for scattering by phonons. A mean is over 192 evenly spread orientations, as for long grains in series. This model passed its lab check on elemental metals' films. With diffuse faces the main method differed from 16 measured rises in resistivity of thin single-crystal films, of 6 elemental metals and nearly all from one laboratory, by 39% on average (12 too low), where our limit for passing is 50%, and gave about half of the one magnet's. It differed from 12 less certain values by a factor of 1.5 on average. An earlier study of this model missed a stricter limit on more films. Lines are unchecked. No compound has a firm check. The indices count a conventional cell whose a, b and c are 5.51, 5.51 and 5.51 Å."], "members": [{"member": "(001), with the current along [110]", "r²SCAN": 8.96, "PBEsol": 8.77, "RPBE": 9.68, "r²SCAN with spin–orbit coupling": 9.15}, {"member": "(001), with the current at right angles to [110]", "r²SCAN": 8.96, "PBEsol": 8.77, "RPBE": 9.68, "r²SCAN with spin–orbit coupling": 9.15}, {"member": "(110), with the current along [1-10]", "r²SCAN": 7.86, "PBEsol": 7.84, "RPBE": 8.46, "r²SCAN with spin–orbit coupling": 7.92}, {"member": "(110), with the current at right angles to [1-10]", "r²SCAN": 7.81, "PBEsol": 7.69, "RPBE": 8.5, "r²SCAN with spin–orbit coupling": 7.93}, {"member": "(111), with the current along [10-1]", "r²SCAN": 8.28, "PBEsol": 8.2, "RPBE": 8.96, "r²SCAN with spin–orbit coupling": 8.39}, {"member": "(111), with the current at right angles to [10-1]", "r²SCAN": 8.28, "PBEsol": 8.2, "RPBE": 8.96, "r²SCAN with spin–orbit coupling": 8.39}], "agreement": {"margin": 0.08, "all methods": {"on_each_member's_sign": {"agree": 6, "disagree": 0}, "on_each_pair's_order": {"agree": 12, "disagree": 0, "too_close_to_tell": 3}}, "PBEsol against r²SCAN": {"on_each_member's_sign": {"agree": 6, "disagree": 0}, "on_each_pair's_order": {"agree": 12, "disagree": 0, "too_close_to_tell": 3}, "mean_difference": -0.113, "mean_absolute_difference_as_percent_of_the_mean_size": 1.4, "mean_absolute_difference_in_changes_between_members_as_percent_of_their_mean_size": 13.5}, "RPBE against r²SCAN": {"on_each_member's_sign": {"agree": 6, "disagree": 0}, "on_each_pair's_order": {"agree": 12, "disagree": 0, "too_close_to_tell": 3}, "mean_difference": 0.682, "mean_absolute_difference_as_percent_of_the_mean_size": 8.2, "mean_absolute_difference_in_changes_between_members_as_percent_of_their_mean_size": 8.1}, "r²SCAN with spin–orbit coupling against r²SCAN": {"on_each_member's_sign": {"agree": 6, "disagree": 0}, "on_each_pair's_order": {"agree": 12, "disagree": 0, "too_close_to_tell": 3}, "mean_difference": 0.13, "mean_absolute_difference_as_percent_of_the_mean_size": 1.6, "mean_absolute_difference_in_changes_between_members_as_percent_of_their_mean_size": 9.9}}}]}